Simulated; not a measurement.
{"formula": "NaLi5Sn4", "space_group": "R3m", "property": "Seebeck coefficient against doping and temperature", "of": {"carriers": "electrons"}, "method": {"name": "Boltzmann equation at a constant relaxation time, on r²SCAN's bands with spin–orbit coupling", "program": "The DFT code and BoltzTraP2 26.3.1", "known_error": "In our tests on six undoped semimetals at 300 K, it had the wrong sign in four, and missed the measured coefficients by 9 to 177 μV/K. In later tests with the DFT code on ScAs and WSi₂, whose bands overlap by over 1 eV, it had the right signs, and missed their small coefficients by up to 7 μV/K. Our only test on a doped crystal whose bands overlap by over 0.1 eV in r²SCAN was Cu₃SbSe₄, which is really a semiconductor, and there it missed measured coefficients by up to 340 μV/K. Our checks add no k-points between the lines that a note describes, so a value can occasionally be off by several times what they show, above all where many bands cross near an edge, as in a supercell."}, "notes": ["Each mass is that of one parabolic band with as many electrons and the same conductivity or Seebeck coefficient. Those are of the electrons alone, and count the undoped crystal's own among them.", "The values without an axis are for grains of all orientations side by side.", "While one sign of carrier conducts, the coefficient depends on how the relaxation time changes with energy, and not on its length. The second set of values has scattering in proportion to the density of states, which in doped crystals missed measurements by more, nearly always falling short, and sometimes had the wrong sign. Among undoped semimetals it had the measured sign in CoSi, NbP, NbAs, TaAs and ScAs, but on r²SCAN's bands not in Fe₂VAl.", "Doping only moves the Fermi level in the static crystal's bands, which is crude at 10²¹ per cm³. Phonon drag and polarons are left out, and whether the crystal can be so doped or so heated isn't calculated."], "caution": "Some of these results are doubtful; see the notes after them.", "structure": {"cell": {"a": 4.955, "c": 31.44}, "sites": [["Na", "3a", 0, 0, 0], ["Li", "3a", 0, 0, 0.1024], ["Li", "3a", 0, 0, 0.3813], ["Li", "3a", 0, 0, 0.4686], ["Li", "3a", 0, 0, 0.5752], ["Li", "3a", 0, 0, 0.6584], ["Sn", "3a", 0, 0, 0.2018], ["Sn", "3a", 0, 0, 0.2908], ["Sn", "3a", 0, 0, 0.7462], ["Sn", "3a", 0, 0, 0.8378]], "relaxed_in": "r²SCAN", "starting_structure": "a calculated one from the Materials Project"}, "values": {"net_doping_per_cm3": [1e+18, 1e+19, 1e+20, 1e+21], "seebeck_coefficient_microvolt_per_K": {"300 K": [-11, -11, -11, -10], "600 K": [-20, -20, -20, -18], "900 K": [-24, -24, -24, -24]}, "seebeck_coefficient_with_scattering_by_density_of_states_microvolt_per_K": {"300 K": [-5, -5, -5, -8], "600 K": [-16, -16, -17, -23], "900 K": [-29, -29, -29, -33]}, "seebeck_coefficient_by_axis_microvolt_per_K": {"a": {"300 K": [-13, -13, -13, -15], "600 K": [-25, -25, -25, -27], "900 K": [-32, -32, -33, -34]}, "c": {"300 K": [-6, -6, -5, 6], "600 K": [-4, -4, -3, 9], "900 K": [1, 1, 1, 12]}}, "conductivity_over_relaxation_time_1e18_per_ohm_m_s": {"300 K": [150, 150, 150, 170], "600 K": [150, 150, 150, 170], "900 K": [150, 150, 150, 170]}, "conductivity_over_relaxation_time_by_axis_1e18_per_ohm_m_s": {"a": {"300 K": [160, 160, 170, 190], "600 K": [170, 170, 170, 200], "900 K": [170, 170, 180, 200]}, "c": {"300 K": [120, 120, 120, 120], "600 K": [120, 120, 120, 120], "900 K": [110, 110, 110, 110]}}, "undoped_seebeck_coefficient_microvolt_per_K": {"300 K": -11, "600 K": -20, "900 K": -24}, "undoped_seebeck_coefficient_with_scattering_by_density_of_states_microvolt_per_K": {"300 K": -5, "600 K": -16, "900 K": -29}, "undoped_seebeck_coefficient_by_axis_microvolt_per_K": {"a": {"300 K": -13, "600 K": -25, "900 K": -32}, "c": {"300 K": -6, "600 K": -5, "900 K": 1}}, "undoped_conductivity_over_relaxation_time_1e18_per_ohm_m_s": {"300 K": 150, "600 K": 150, "900 K": 150}, "undoped_conductivity_over_relaxation_time_by_axis_1e18_per_ohm_m_s": {"a": {"300 K": 160, "600 K": 170, "900 K": 170}, "c": {"300 K": 120, "600 K": 120, "900 K": 110}}, "undoped_carriers_of_each_sign_per_cm3": {"300 K": 1.2e+21, "600 K": 1.3e+21, "900 K": 1.3e+21}, "fermi_level_above_the_conduction_band_bottom_eV": {"300 K": [0.44, 0.44, 0.45, 0.53], "600 K": [0.44, 0.44, 0.45, 0.53], "900 K": [0.44, 0.44, 0.45, 0.53]}, "conductivity_mass_in_electron_masses": {"300 K": [0.33, 0.33, 0.33, 0.37], "600 K": [0.34, 0.34, 0.34, 0.38], "900 K": [0.36, 0.36, 0.36, 0.39]}, "seebeck_mass_in_electron_masses": {"300 K": [0.87, 0.87, 0.87, 0.86], "600 K": [0.86, 0.86, 0.86, 0.84], "900 K": [0.84, 0.84, 0.84, 0.81]}, "highest_power_factor_over_relaxation_time_1e10_W_per_m_K2_s": {"300 K": 1.9, "600 K": 6.1, "900 K": 10}, "doping_at_that_power_factor_per_cm3": {"300 K": 3e+20, "600 K": 5e+20, "900 K": 8e+20}, "seebeck_coefficient_at_that_power_factor_microvolt_per_K": {"300 K": -11, "600 K": -19, "900 K": -24}, "overlap_of_these_bands_eV": 1.2}, "ground_state": {"method": "r²SCAN", "program": "dft", "energy_above_hull_meV_per_atom": 98, "magnetic_order": "none"}, "notes_on_the_results": {"notes": ["The undoped crystal's own electrons and holes change the coefficient by 10 μV/K or more up to 10²¹ per cm³ at 300 K, up to 10²¹ at 600 K and up to 10²¹ at 900 K, and the second set's often at heavier doping and lower temperature too. Those values hang on the overlap, and on giving electrons and holes the same relaxation time. r²SCAN can close a real gap. HSE06 gives these bands no gap.", "The bands have an overlap of 1.20 eV, against an overlap of 1.26 eV without spin–orbit coupling. A narrow gap or an overlap can change much with the method, and these results with it.", "Within 0.3 eV of their bottom, the conduction bands have minima at the zone-boundary point k = (0, 0.5, 1) (3 valleys). Here k is in the reciprocal axes of the conventional cell. Valleys with a barrier of under 15 meV between them count as one. Where two bands cross, the interpolation can make the crossing look like a valley.", "The sums count the calculated bands' states within 1.2 eV of the band edges, with BoltzTraP2's limit on the Fermi function's argument (fd._FD_XMAX) set to 60. For the second set, our script finds the mean squared velocity at each energy in bins of 0.005 meV, on up to eight randomly shifted k-meshes.", "BoltzTraP2 interpolated the bands from 3,539 k-points that symmetry leaves distinct, and misses further points in and around the overlap by about 1 meV. The crystal's lattice planes lie up to 10.5 Å apart, so each k-point near a band edge was put on a line of 16 across the zone, at right angles to those planes. As a check, the sums were repeated with lines of half as many, and with a Fourier series that is smoother from one line to the next, and on a coarser mesh of the interpolated bands, each time with other random shifts. That changes the given tables of Seebeck coefficients and conductivities by 1% or less, with a coefficient's size taken as at least 86 μV/K and at most 500.", "If the real crystal has a gap, even HSE06 may leave it too narrow or closed, since the structure was relaxed without one, which can move the bonds that set it.", "The undoped values hang on the overlap, and the coefficient above all on the assumption that electrons and holes have the same relaxation time.", "The highest power factor is sought among the dopings of 10¹⁷ to 10²¹ per cm³ that give the coefficient the carriers' own sign, and leave the Fermi level within 0.5 eV of the overlap. At 300, 600 and 900 K its coefficient is under 100 μV/K in size, so the carriers' own conduction of heat would leave a poor thermoelectric."]}, "run_times": {"this_property": ["r²SCAN+SOC single point with band energies, 4 runs (10 atoms, 338 k-points): from 12 s (bands at 32 k-points) to 87 s (bands at 272 k-points) on 16 vCPUs, summing to 4.0 min.", "r²SCAN+SOC single point with band energies, 12 runs (10 atoms, 338 k-points): from 91 s to 6.6 min (both of those: bands at 234 k-points) on 16 vCPUs (Intel Xeon), summing to 34 min.", "BoltzTraP2, band interpolation and Boltzmann transport, 4 runs (10 atoms, 20 bands): from 3.0 min to 7.5 min (both of those: 3,539 irreducible k-points) on 4 vCPUs, summing to 19 min.", "BoltzTraP2, band interpolation and search for valleys (10 atoms, 20 bands, 740 irreducible k-points): 27 s on 4 vCPUs (AMD EPYC).", "Together these used 11 vCPU-hours."]}}